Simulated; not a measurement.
{"formula": "CsCuIF", "space_group": "P3m1", "property": "spin–orbit splittings at the band edges", "method": {"name": "r²SCAN with spin–orbit coupling", "program": "dft", "known_error": "In our tests on 11 semiconductors with no atom heavier than tellurium, r²SCAN's split-off energies were typically 5% under the measured ones (in Carrier and Wei, arXiv:cond-mat/0403409), while its gaps are usually too narrow, and its spin splittings have had only one test against measurement (Sakano et al., arXiv:1205.3005)."}, "notes": ["The bands, and so the gap, were made self-consistent with spin–orbit coupling, with no atom moved.", "The remaining notes are on the crystal's structure and ground state.", "r²SCAN binds monovalent Cu in halides too weakly against divalent Cu and the metal, by 0.3 to 0.5 eV for each Cu atom in our tests against measurement. So it makes the real CuCl, CuBr and CuI unstable, and halides with less Cu too stable.", "r²SCAN+rVV10 puts Cu's and Ag's filled d levels too high, so such a compound's gap is typically 1 to 2 eV too narrow, and can close."], "values": {"r²SCAN_gap_without_the_coupling_eV": 1.88, "r²SCAN_gap_with_the_coupling_eV": 1.81, "valence_top_at": "Γ", "conduction_bottom_at": "Γ", "valence_spin_splitting_meV": 0, "valence_spin_splitting_coefficient_α_eV_Å": "under 0.05", "conduction_spin_splitting_meV": 0, "conduction_spin_splitting_coefficient_α_eV_Å": 0.07}, "structure": {"cell": {"a": 4.435, "c": 6.644}, "sites": [["Cs", "1a", 0, 0, 0], ["Cu", "1b", "1/3", "2/3", 0.455], ["I", "1c", "2/3", "1/3", 0.5473], ["F", "1b", "1/3", "2/3", 0.1548]], "relaxed_in": "r²SCAN+rVV10", "starting_structure": "a calculated one from the Alexandria database"}, "ground_state": {"method": "r²SCAN+rVV10", "program": "dft", "energy_above_hull_meV_per_atom": 103, "magnetic_order": "none"}, "notes_on_the_results": {"notes": ["Without the coupling, the valence edge at Γ has three levels within 245 meV. With it, the second pair of levels there lies 95 meV lower than the first, and the third 316 meV lower. The closest fit to one threefold level has a split-off energy of 128 meV, with the reverse of the coupling's sign in p orbitals. That doesn't count as a value, since unrelated levels can fit an energy so far under their spread by chance.", "Without the coupling, the conduction edge isn't a threefold level that lies clear of the other bands, so it gets no split-off energy.", "Spins at the valence edge: the band's two branches lie within 1 meV of each other. Near Γ they have no splitting that is linear in k, or one with a coefficient under 0.05 eV Å. The fit gives about 0.011, which is too small to be resolved here.", "Spins at the conduction edge: the band's two branches lie within 1 meV of each other. Near Γ they part by 2αk, with a linear coefficient α of 0.07 eV Å across [0 0 1] and next to nothing along it. The spins circle round the point at right angles to k, in Rashba's pattern. Their component along any one axis makes up at most 50% of their squared length, with each direction of k weighted by its splitting squared. Rashba's pattern makes up 100% of the spins' squared length, with the same weights."]}, "run_times": {"this_property": ["r²SCAN single point, 2 runs (4 atoms): 7 s (100 k-points) and 12 s (450 k-points) on 4 vCPUs (Intel Xeon).", "r²SCAN single point with band energies, 2 runs (4 atoms, 100 k-points): 6 s (bands at 3 k-points) and 13 s (bands at 69 k-points) on 4 vCPUs (Intel Xeon).", "r²SCAN+SOC single point with band energies (4 atoms, 100 k-points, with a search for the band edges over many further k-points): 10 s on 16 vCPUs (Intel Xeon).", "Together these used 5.2 vCPU-minutes."]}}